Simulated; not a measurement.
{"formula": "CsCd13", "space_group": "Fm-3c", "property": "relaxed structure and formation energy", "method": {"name": "r²SCAN", "program": "dft", "known_error": "On alloys and other crystals with few anions or none in our tests, it missed measured formation enthalpies by 0.05 eV per atom and volumes by 1.5% on average. Its competing phases and elements may have used any of our builds. Put on one zero, their energies agreed within 0.13 meV per atom in nine of ten, but about one magnetic run in fifty ended in another state."}, "notes": ["A learned potential took the relaxation's first steps, and DFT finished it. No distortion of lower symmetry was looked for, except any that an order of spins or orbitals brings, so the crystal may be unstable against one.", "The hull is built from a list of measured and predicted phases of these elements, in the same method. Most of those were relaxed by a learned potential and then loosely by DFT, which in a few left the potential's cell as it was.", "The states at the Fermi level are averaged over about 0.1 eV.", "A label such as Cd1 counts that element's sites, in the structure's order.", "The formation energy is relative to bcc Cs and hcp Cd.", "Our list of phases has no other structure of this formula, so none was compared."], "structure": {"cell": {"a": 13.94}, "sites": [["Cs", "8a", 0.25, 0.25, 0.25], ["Cd", "8b", 0, 0, 0], ["Cd", "96i", 0, 0.1207, 0.1799]], "relaxed_in": "r²SCAN", "before_relaxation": {"source": "a calculated one from the Materials Project", "space_group": "Fm-3c", "cell": {"a": 13.96}, "sites": [["Cs", "8a", 0.25, 0.25, 0.25], ["Cd", "8b", 0, 0, 0], ["Cd", "96i", 0, 0.1209, 0.1797]]}}, "values": {"formation_energy_eV_per_atom": -0.087, "energy_above_hull_meV_per_atom": 0, "cohesive_energy_eV_per_atom": 1.13, "band_gap_eV": 0.0, "states_at_fermi_level_per_eV_per_atom": 0.21, "unenhanced_sommerfeld_coefficient_mJ_per_K2_per_mol_of_atoms": 0.5, "density_g_per_cm3": 7.82, "volume_Å3_per_atom": 24.19, "magnetic_order": "none", "dimensions_of_bonding": 3, "is_polar": false, "nearest_neighbours_Å": {"Cd–Cd": 2.9, "Cs–Cd": 4.04}, "neighbours": {"Cs": "24 Cd at 4.04 Å", "Cd1": "12 Cd at 3.02 Å [icosahedron]", "Cd2": "10 Cd at 2.90 to 3.36 Å and 2 Cs at 4.04 Å"}, "lowest_mixture_of_other_formulas": [{"formula": "CsCd11", "space_group": "I4_1/amd", "share_of_atoms": 0.857, "formation_energy_eV_per_atom": -0.07, "structure_is_from": "Alexandria"}, {"formula": "Cd", "share_of_atoms": 0.143}], "energy_above_that_mixture_meV_per_atom": -27}, "notes_on_the_results": {"notes": ["The relaxed crystal is itself among the listed phases, one from the Materials Project, and the Materials Project or the COD lists a sample in its space group.", "No lower state came from starting with parallel spins."]}, "run_times": {"relaxation_and_ground_state": ["r²SCAN single point, 2 runs (28 atoms): 25 s (4×4×4 k-mesh, light settings) and 36 s (16 k-points, spin-polarised) on 4 vCPUs (Intel Xeon).", "r²SCAN single point, 3 runs (28 atoms): from 8 s (5×5×5 k-mesh) to 21 s (4×4×4 k-mesh, spin-polarised, light settings) on 16 vCPUs, summing to 47 s.", "r²SCAN relaxation (28 atoms, 4×4×4 k-mesh, 4 steps): 16 s on 16 vCPUs (Intel Xeon).", "r²SCAN single point with band energies (28 atoms, 4×4×4 k-mesh, bands at 32 k-points): 30 s on 16 vCPUs (AMD EPYC).", "Together these used 29 vCPU-minutes."]}}